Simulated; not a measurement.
{"series": "Ti(cyclo[CCHCHCHCH])(CH3)2(Cp)* (Cp is cyclopentadienyl, C5H5), on the clean faces of conductors", "what_changes": "the face", "about": "These values are gathered from the members' own records, and the series may have further members that aren't given here. A pair of members is compared in the methods that have both. The methods disagree on it if two put it in opposite orders, each by more than any stated margin, and it's otherwise too close to tell if one is within that margin. Signs are counted likewise. A percentage is null where the mean size is within the margin. Agreement between methods doesn't show that they're right.", "quantities": [{"quantity": "the energy of Ti(solid) + 12 CH4(g) → Ti(cyclo[CCHCHCHCH])(CH3)2(Cp)* + 16.5 H2(g), in eV", "methods_and_checks": ["Plane-wave PAW DFT. rev-vdW-DF2 made the structures and vibrations, from starts that learned potentials proposed, and r²SCAN+rVV10, optB88-vdW and RPBE are single points on those structures. optB88-vdW is close kin to rev-vdW-DF2, so their agreement shows little, and RPBE has no dispersion, so it binds large fragments too weakly. A star marks what is adsorbed. Each fragment is alone in its cell on a clean face, where a film that grows is crowded and rough. Energies are electronic, with no zero-point energy unless they say so. Against 9 binding energies of H, O and small molecules on Ru, Rh and Ir, derived from measurements, the mean absolute error was 0.33 eV (29% of the mean size) in rev-vdW-DF2, 0.49 (43%) in r²SCAN+rVV10, 0.33 (29%) in optB88-vdW and 0.29 (25%) in RPBE. In rev-vdW-DF2, all of them were too strong. RPBE's error is mostly that of NH₃ and two alkanes, which it binds too weakly or not at all. In rev-vdW-DF2, 7 differences between them of over 0.2 eV (0.61 on average) were 25% off, and 100% had the right sign. So rev-vdW-DF2 missed our pass mark (0.2 eV and 25%, with differences under 50% off and 85% right in sign). Trends between faces are barely tested. No measured case had a halogen, a precursor or a large ligand, or was on Mo or a compound. In all 26 whole reactions that were checked against tabulated enthalpies (of metal halides, carbonyls and RuO₄), all four methods put the way from the gaseous precursor to the film too far uphill, by a mean 1.6 to 1.9 eV a molecule (47% to 57% of the mean size). Their spread doesn't show this error, and how it's shared among the steps is unknown."], "members": [{"member": "Al₃Ti(110)", "rev-vdW-DF2": 10.99, "r²SCAN+rVV10": 12.27, "optB88-vdW": 10.69, "RPBE": 14.07}, {"member": "C49-TiSi₂(021)", "rev-vdW-DF2": 10.49, "r²SCAN+rVV10": 11.71, "optB88-vdW": 10.21, "RPBE": 13.85}, {"member": "C54-TiSi₂(111)", "rev-vdW-DF2": 10.78, "r²SCAN+rVV10": 12.04, "optB88-vdW": 10.51, "RPBE": 14.01}, {"member": "C54-TiSi₂(131)", "note": "It has a ring that lies on the slab, and holds its Ti by only one carbon, so it's well on the way to splitting.", "rev-vdW-DF2": 9.74, "r²SCAN+rVV10": 11.06, "optB88-vdW": 9.54, "RPBE": 13.63}, {"member": "TiN(100)", "rev-vdW-DF2": 10.7, "r²SCAN+rVV10": 11.6, "optB88-vdW": 10.29, "RPBE": 15.02}, {"member": "TiSi(210)", "note": "It has a ring that lies on the slab, and holds its Ti by only one carbon, so it's well on the way to splitting.", "rev-vdW-DF2": 10.08, "r²SCAN+rVV10": 11.4, "optB88-vdW": 9.95, "RPBE": 13.98}, {"member": "Ti₅Si₃(0001)", "note": "It has no spin in r²SCAN+rVV10, which would make the slab a stronger magnet. Its energy includes rev-vdW-DF2's change with spin less the clean slab's, of -0.02 eV. It had the program's warning on its electronic state: unconfirmed state. It has a ring that lies on the slab, and holds its Ti by only one carbon, so it's well on the way to splitting.", "rev-vdW-DF2": 9.42, "r²SCAN+rVV10": 10.72, "optB88-vdW": 9.34, "RPBE": 13.53}], "agreement": {"margin": 0.05, "all methods but RPBE": {"on_each_member's_sign": {"agree": 7, "disagree": 0}, "on_each_pair's_order": {"agree": 20, "disagree": 1}}, "all methods": {"on_each_member's_sign": {"agree": 7, "disagree": 0}, "on_each_pair's_order": {"agree": 16, "disagree": 4, "too_close_to_tell": 1}}, "r²SCAN+rVV10 against rev-vdW-DF2": {"on_each_member's_sign": {"agree": 7, "disagree": 0}, "on_each_pair's_order": {"agree": 20, "disagree": 1}, "mean_difference": 1.23, "mean_absolute_difference_as_percent_of_the_mean_size": 11.9, "mean_absolute_difference_in_changes_between_members_as_percent_of_their_mean_size": 20.2}, "optB88-vdW against rev-vdW-DF2": {"on_each_member's_sign": {"agree": 7, "disagree": 0}, "on_each_pair's_order": {"agree": 21, "disagree": 0}, "mean_difference": -0.239, "mean_absolute_difference_as_percent_of_the_mean_size": 2.3, "mean_absolute_difference_in_changes_between_members_as_percent_of_their_mean_size": 19.0}, "RPBE against rev-vdW-DF2": {"on_each_member's_sign": {"agree": 7, "disagree": 0}, "on_each_pair's_order": {"agree": 17, "disagree": 3, "too_close_to_tell": 1}, "mean_difference": 3.7, "mean_absolute_difference_as_percent_of_the_mean_size": 35.9, "mean_absolute_difference_in_changes_between_members_as_percent_of_their_mean_size": 81.2}}}]}